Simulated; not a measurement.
{"formula": "LiAc2IrO6", "space_group": "P2_1/c", "property": "magnetic ground state among collinear orders", "method": {"name": "r²SCAN", "program": "dft", "known_error": "On oxides and halides that come out as metals without a U in our tests, it told rightly whether a magnet has a net moment or is an antiferromagnet in 25 of 44, and gave moments to 32 of 38 that have no magnetic order."}, "notes": ["The moments are spins alone, and a site's is that within a sphere whose radius is about 0.4 of its atom's shortest bond. That holds only a third to three quarters of a 4d or 5d ion's spin.", "A label such as O1 counts that element's sites, in the structure's order.", "The values with spin–orbit coupling rest on a further run, with no atom moved and the spins started along c. All the others leave it out.", "The ground state's two gaps alone don't show whether spin–orbit coupling has inverted the bands.", "Without a U, r²SCAN can turn an insulating oxide or halide with moments into a metal.", "The magnetic orders were compared without spin–orbit coupling, which is strong on Ir, and can change which is lowest.", "r²SCAN can give a metal moments that are too large, or that the real one lacks, and can choose the wrong order."], "caution": "Some of these results are doubtful; see the notes after them.", "structure": {"cell": {"a": 5.692, "b": 5.597, "c": 9.838, "beta": 125.63}, "sites": [["Li", "2a", 0, 0, 0], ["Ac", "4e", 0.2513, 0.0201, 0.7487], ["Ir", "2d", 0.5, 0, 0.5], ["O", "4e", 0.2017, -0.0021, 0.2566], ["O", "4e", 0.2637, 0.7226, 0.0297], ["O", "4e", 0.3087, 0.2367, 0.0292]], "relaxed_in": "r²SCAN", "starting_structure": "a guess, made by putting other elements into another crystal's structure, and relaxing or resizing it with learned potentials"}, "values": {"magnetic_order": "ferromagnetic", "kind_of_order_is_decided_in_this_method": true, "net_moment_μB_per_formula_unit": 2.0, "magnetisation_T": 0.18, "site_moments_μB": {"Ir": 0.83, "O1": 0.11, "O2": 0.11, "O3": 0.14}, "spin_polarisation_at_fermi_level_percent": -100, "whole_band_gap_of_the_insulating_spin_eV": 3.63, "with_spin_orbit": {"sizes_of_spin_moments_μB": {"Ir": 0.75}, "net_spin_moment_μB_per_formula_unit": 1.81}, "without_it_on_the_same_k_points": {"sizes_of_spin_moments_μB": {"Ir": 0.83}, "net_spin_moment_μB_per_formula_unit": 2.0}, "list_of_orders": [{"order": "parallel spins", "energy_meV_per_magnetic_atom": 0}, {"order": "spins opposed in half of the Ir–Ir pairs at 5.60 Å, 1/4 at 5.64 Å, 1/4 at 5.66 Å and half at 5.69 Å", "energy_meV_per_magnetic_atom": 8.3}, {"order": "spins opposed in none of the Ir–Ir pairs at 5.60 Å, half at 5.64 Å, half at 5.66 Å and none at 5.69 Å", "energy_meV_per_magnetic_atom": 8.6}, {"order": "spins opposed in all of the Ir–Ir pairs at 5.60 Å, half at 5.64 Å, half at 5.66 Å and none at 5.69 Å", "energy_meV_per_magnetic_atom": 11.4}]}, "ground_state": {"method": "r²SCAN", "program": "dft", "energy_above_hull_meV_per_atom": 0}, "notes_on_the_results": {"notes": ["By their coarse meshes of k-points, the list's energies can be several meV off.", "The polarisation is averaged over about 0.1 eV, and is negative since it favours the minority spin.", "This is the lowest state found from ten collinear starts. The list's distances and energies, per Ir, are from rougher runs with fewer k-points, on the structure relaxed from parallel spins. With the two compared states relaxed and with the full k-points, the best other state of short period (spins opposed in all of the pairs at 5.60 Å, half at 5.64 Å, half at 5.66 Å and all at 5.69 Å) lies 11.3 meV per Ir higher. An order that turns over less often, as with two layers up and two down, or unevenly, as with one spin in four, lies closer to parallel spins, at +6.7 meV per Ir with the full k-points, but isn't counted as the best other state. At least one more order whose period is longer than the shortest in its direction lies closer too, and isn't counted either. The list leaves out further states, from +13.5 up.", "It is a half-metal, with its gap in the majority spin.", "By the formula's charges, its Ir has four 5d electrons, and in an octahedron spin–orbit coupling usually leaves such an ion with no moment (J = 0). So the real crystal may well have no moments on Ir, and no order of them. In our tests K₂OsBr₆ and Ba₂YIrO₆ kept their moments even with the coupling, though both are really non-magnetic (Warzanowski et al., doi:10.1103/PhysRevB.108.125120, 2023; and Hammerath et al., arXiv:1707.06027, 2017)."]}}